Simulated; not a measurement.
{"formula": "KVO3", "space_group": "P2_1/m", "property": "spin–orbit splittings at the band edges", "method": {"name": "r²SCAN with spin–orbit coupling", "program": "dft", "known_error": "In our tests on 11 semiconductors with no atom heavier than tellurium, r²SCAN's split-off energies were typically 5% under the measured ones (in Carrier and Wei, arXiv:cond-mat/0403409), while its gaps are usually too narrow, and its spin splittings have had only one test against measurement (Sakano et al., arXiv:1205.3005)."}, "notes": ["The bands, and so the gap, were made self-consistent with spin–orbit coupling, with no atom moved.", "The crystal has an inversion, which with time reversal keeps every level twofold, so no band's spins are split.", "Coordinates of k are in the reciprocal axes of the conventional cell.", "The remaining notes are on the crystal's structure and ground state.", "In a chromate or an alkali metal's vanadate, the gap in r²SCAN can be too wide, as four were by 15 to 23% in our tests."], "values": {"r²SCAN_gap_without_the_coupling_eV": 2.84, "r²SCAN_gap_with_the_coupling_eV": 2.83, "valence_top_at": "zone-boundary point k = (0.5, 0, 0)", "conduction_bottom_at": "Γ", "valence_spin_splitting_meV": 0, "valence_spin_splitting_coefficient_α_eV_Å": 0, "conduction_spin_splitting_meV": 0, "conduction_spin_splitting_coefficient_α_eV_Å": 0}, "measured": ["Measured on KVO3 (Pbcm): band gap 3.1 eV (powder, 295 K, diffuse reflectance)."], "structure": {"cell": {"a": 5.74, "b": 5.138, "c": 6.802, "beta": 111.52}, "sites": [["K", "2e", 0.0664, 0.25, 0.2608], ["V", "2e", 0.4126, 0.25, 0.92], ["O", "2e", 0.2011, 0.25, 0.6813], ["O", "4f", 0.3296, 0.5054, 0.062]], "relaxed_in": "r²SCAN", "starting_structure": "a calculated one from the Alexandria database"}, "ground_state": {"method": "r²SCAN", "program": "dft", "energy_above_hull_meV_per_atom": 32, "magnetic_order": "none"}, "notes_on_the_results": {"notes": ["Without the coupling, neither edge is a threefold level that lies clear of the other bands, so no split-off energy is given.", "The remaining notes are on the crystal's structure and ground state.", "The crystal lies 32 meV per atom above another structure of this formula, a measured one (COD 1527491) in space group Pbcm."]}, "run_times": {"this_property": ["r²SCAN+SOC single point with band energies (10 atoms, 60 k-points, with a search for the band edges over many further k-points): 12 s on 16 vCPUs (Intel Xeon)."]}}